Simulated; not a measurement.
{"step": "CCCHCHCC* → CCHCHCC* + C*", "face": "Ir(100)", "about": "Part of a network of reactions for the thermal atomic layer deposition of Ir on itself. The slab was cut from the crystal at rev-vdW-DF2's lattice (a = 3.859 Å), and is 7.7 Å thick, with its lowest 60% of atoms held. In rev-vdW-DF2 its surface energy is 22% above that of the lowest face that was tried, (111). In rev-vdW-DF2's tests of this slab with Cl, CO and an adatom, a finer k-mesh than the energies' moved an energy of adsorption by up to 0.009 eV (0.5%), a wider cell (where the site was the same) by 0.02 eV (0.9%), and more held layers by 0.06 eV (3.3%), where the percentages are of those energies' mean size. This face is as it was cut. A real clean Ir(100) takes on a denser, nearly hexagonal top layer, which many adsorbates undo, and which wasn't calculated.", "method": "Plane-wave PAW DFT in our DFT code. rev-vdW-DF2 made the structures and vibrations, from starts that learned potentials proposed, and r²SCAN+rVV10, optB88-vdW and RPBE are single points on those structures. optB88-vdW is close kin to rev-vdW-DF2, so their agreement shows little, and RPBE has no dispersion, so it binds large fragments too weakly. A star marks what is adsorbed. Each fragment is alone in its cell on a clean face, where a film that grows is crowded and rough. Energies are electronic, with no zero-point energy unless they say so. The slab is Ir80, with its lowest 48 atoms held, in a cell of 1.19 nm² by 25 Å, with a dipole correction. Its k-mesh is 2×2 shifted for structures and 3×3 shifted for energies, which are extrapolated from a Gaussian smearing of 0.2 eV. Each energy had a search for lower electronic states. rev-vdW-DF2's also tested for a magnet, and the other methods have spin only where it found one. Wavenumbers are with the slab held still, so by the reduced mass the stretch of a bond to one of its atoms is too low, by up to about half where that atom is much the lighter. Reactants and products are each at their lowest found, and apart, from runs that aren't among those timed here. Atoms count as bonded within 1.22 times the sum of their covalent radii plus 0.1 Å, and hollows of different stacking aren't told apart.", "search": "The learned potential PET-MAD began 18 scans and 40 guesses with the bonds half made, and refined the lowest, which it also tried at 24 other places. Another learned potential climbed from 32 copies of the lowest tops. DFT tried 3 of the lowest paths, and a lower one may exist. Moves between sites and conformers are taken to be faster than the step. One calculator jumped between all these structures, which is the likely cause of any warning on its trajectory's energy.", "known_errors": ["Against 15 barriers of small molecules on Ru, Rh, Ir and NiAl, derived from measurements (three are those of functionals that match molecular beams, one of them RPBE), the mean absolute error was 0.41 eV (46% of the mean size) in rev-vdW-DF2, 0.50 (55%) in r²SCAN+rVV10, 0.35 (39%) in optB88-vdW and 0.16 (18%) in RPBE. On average rev-vdW-DF2 put the 7 from the gas 0.56 eV (77%) too low, the 5 splittings on the surface 0.29 eV (31%) too low and the 3 recombinations 0.28 eV (22%) too high. In rev-vdW-DF2, 29 differences between them of over 0.2 eV (0.87 on average) were 58% off, and 86% had the right sign. So rev-vdW-DF2 missed our pass mark (0.2 eV and 25%, with differences under 50% off and 85% right in sign). RPBE met it. Trends between faces are barely tested. No measured case had a halogen, a precursor or a large ligand, or was on Mo or a silicide.", "A random 162 steps were searched again on PET-MAD alone, about three times as hard and from another seed. In rev-vdW-DF2 its top was over 0.1 eV lower (about 14% of a typical barrier) in 24, and that much higher in 11. Only 10 of the lower ones were converged saddles that lead to the products, and those were at most 0.5 eV lower.", "As a test of the program alone, VASP made r²SCAN+rVV10 single points on the same structures for 1099 steps of smaller fragments without spin. Its barriers differed from our DFT code's by a mean 0.004 eV (0.6% of their mean size), and by at most 0.03."], "outcome": "The top is a saddle that was converged on DFT's forces, with a negative curvature along its mode. DFT relaxations from its two sides gave the structures before and after it. Those could stop at 0.05 eV/Å, so either may be a shelf and no true minimum.", "top_above_the_reactants_eV": {"rev-vdW-DF2": 1.39, "r²SCAN+rVV10": 1.42, "optB88-vdW": 1.33, "RPBE": 1.39, "range": "0.09 eV, 7% of their mean size (0.09 eV without RPBE)"}, "reaction_energy_eV": {"rev-vdW-DF2": 0.0, "r²SCAN+rVV10": -0.08, "optB88-vdW": 0.0, "RPBE": -0.02, "range": "0.08 eV, of values near zero (0.08 eV without RPBE)", "signs": "too near zero to tell"}, "rates": {"about": "By transition-state theory, at kT/h over the highest in free energy of the top and the two sides, with no tunnelling, diffusion or count of equivalent paths. Where two fragments meet, a constant is per site, and is to be multiplied by both coverages. The adsorbate's atoms vibrate harmonically on a rigid slab, with imaginary modes and those under 50 cm⁻¹ raised to that, which understates the entropy of what is loosely bound.", "°C": [200, 300, 400], "forward": {"rev-vdW-DF2_zero_point_change_to_the_top_eV": -0.05, "rev-vdW-DF2_prefactor_over_the_top_at_300_°C_per_s": "8.5e+12", "log10_rate_constant_per_s": {"rev-vdW-DF2": [-1.4, 1.1, 2.9], "r²SCAN+rVV10": [-1.7, 0.9, 2.8], "optB88-vdW": [-0.7, 1.7, 3.4], "RPBE": [-1.4, 1.1, 2.9], "range": [1.0, 0.8, 0.6], "range_without_RPBE": [1.0, 0.8, 0.6]}}, "backward": {"rev-vdW-DF2_zero_point_change_to_the_top_eV": -0.02, "rev-vdW-DF2_prefactor_over_the_top_at_300_°C_per_s": "6.4e+12", "log10_rate_constant_per_s": {"rev-vdW-DF2": [-1.9, 0.7, 2.5], "r²SCAN+rVV10": [-3.1, -0.3, 1.7], "optB88-vdW": [-1.3, 1.2, 2.9], "RPBE": [-2.1, 0.5, 2.3], "range": [1.8, 1.5, 1.2], "range_without_RPBE": [1.8, 1.5, 1.2]}}}, "in_rev-vdW-DF2": {"apart": {"CCCHCHCC*": "C to 3 Ir (×2); C to 2 Ir (×2); C to 1 Ir (×2)", "C*": "C to 4 Ir", "CCHCHCC*": "C to 2 Ir (×3); C to 1 Ir (×2)"}, "along_the_path": {"before": {"eV_against_the_top_on_the_structures_mesh": -1.39, "parting_C7–C8_Å": 1.43, "bonded": "C to 3 Ir (×2); C to 2 Ir (×2); C to 1 Ir (×2)"}, "top": {"eV_against_the_top_on_the_structures_mesh": 0.0, "parting_C7–C8_Å": 2.22, "bonded": "C to 2 Ir (×4); C to 1 Ir (×2)"}, "after": {"eV_against_the_top_on_the_structures_mesh": -0.35, "parting_C7–C8_Å": 3.04, "bonded": "C to 2 Ir (×4); C to 1 Ir (×2)"}}, "at_the_top": {"bonds_to_the_slab_Å": {"C1–Ir(s)": [1.99, 2.0], "C2–Ir(s)": [2.03, 2.17], "C3–Ir(s)": [2.2], "C5–Ir(s)": [2.27], "C7–Ir(s)": [1.89, 2.05], "C8–Ir(s)": [1.89, 1.9]}, "own_bonds_Å": {"C1–C2": 1.43, "C2–C3": 1.44, "C3–H4": 1.09, "C3–C5": 1.48, "C5–H6": 1.09, "C5–C7": 1.41}, "bader_charge_e": -1.08, "bader_charges_e": {"C1": -0.29, "C2": -0.24, "C3": -0.04, "H4": 0.08, "C5": -0.03, "H6": 0.09, "C7": -0.31, "C8": -0.35}, "work_function_eV": {"clean": 5.81, "with_it": 5.27}, "d_band_centre_of_the_bonded_atoms_when_clean_eV": -2.02, "largest_move_of_a_slab_atom_Å": 0.18, "wavenumbers_cm-1": "396i 190 268 313 376 415 445 460 477 509 545 568 582 690 797 869 923 1062 1197 1230 1319 1377 3043 3059", "structure_Å": "C1 0.00 0.00 1.20; C2 1.39 -0.06 1.51; C3 2.24 0.91 2.15; H4 1.78 1.59 2.88; C5 3.71 0.85 2.17; H6 4.21 1.43 2.95; C7 4.44 -0.09 1.42; C8 6.65 0.02 1.22; Ir(s) -0.94 -1.37 0.10; Ir(s) -0.94 1.39 0.10; Ir(s) 1.78 -1.44 0.06; Ir(s) 1.78 1.53 0.08; Ir(s) 4.48 1.50 0.13; Ir(s) 4.47 -1.45 0.11; Ir(s) 7.24 -1.42 0.14; Ir(s) 7.24 1.45 0.14"}}, "run_times": ["a search for a fragment's poses with the learned potential PET-MAD (88 atoms): 715 s on 16 vCPUs (Intel Xeon).", "a search for a step's saddles with the learned potential PET-MAD (88 atoms): 1,174 s on 16 vCPUs (Intel Xeon).", "rev-vdW-DF2 search for a saddle and its ends in our DFT code, with the learned potential PET-MAD choosing the steps, 2 runs (88 atoms): 420 to 946 s each on 16 vCPUs (AMD EPYC, Intel Xeon).", "rev-vdW-DF2 relaxation of a slab in our DFT code (80 atoms): 58 s on 16 vCPUs (Intel Xeon).", "rev-vdW-DF2 single point on a slab in our DFT code, with a search for lower electronic states, 3 runs (80 to 88 atoms): 29 to 641 s each on 16 vCPUs (AMD EPYC).", "r²SCAN+rVV10 single point on a slab in our DFT code, with a search for lower electronic states, 2 runs (80 to 88 atoms): 193 to 695 s each on 16 vCPUs (AMD EPYC, Intel Xeon).", "optB88-vdW single point on a slab in our DFT code, with a search for lower electronic states, 2 runs (80 to 88 atoms): 49 to 115 s each on 16 vCPUs (AMD EPYC).", "RPBE single point on a slab in our DFT code, with a search for lower electronic states, 2 runs (80 to 88 atoms): 56 to 66 s each on 16 vCPUs (AMD EPYC).", "searches for saddles and their ends with a learned potential, and not DFT (88 atoms): 11 s on one shared H100.", "rev-vdW-DF2 force constants of an adsorbate by finite differences in our DFT code, 2 runs (88 atoms): 376 to 982 s each on 16 vCPUs (AMD EPYC, Intel Xeon)."]}